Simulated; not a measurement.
{"material": "Hf0.25Zr0.75O2 with Ba on 3.12% of the cation sites and compensating vacancies on 1.56% of the O sites, stress-free", "series": ["Fluorite oxides with 1 Ba on cation sites and 1 anion vacancy, in a cell of 32 formula units, stress-free: the host changes", "Hf0.25Zr0.75O2 with 1 X on cation sites and 1 anion vacancy, in a cell of 32 formula units, stress-free: the element X changes", "Hf0.25Zr0.75O2 with n Ba on cation sites and n anion vacancies, in a cell of 32 formula units, stress-free: the number n changes"], "method": "Plane-wave PAW DFT in our DFT code, with static nuclei, in a neutral periodic cell of 32 formula units, Zr24Hf7BaO63. Structures were searched with the learned potential PET-MAD, which also proposed the steps, and relaxed on r²SCAN+rVV10's forces at the k-point (¼, ¼, ¼). Values in r²SCAN, PBEsol and LDA are each relaxed again in that functional, on its own lattice, and HSE06's are single points on the r²SCAN+rVV10 structures. Energies, gaps and charges are taken on four k-points that include Γ, after a search for lower electronic states, which also tries spin in the main method, and in the others if the gap is narrow. A gap is between the last filled and the first empty level there, a defect's included. The smooth cutoff is centred at 570 eV, or 510 eV in HSE06. The cell's edges are free and its angles held, but for the monoclinic phase's own. The polar phase's long axis is a, its polar and spacer layers alternate along b, and its polar axis is c. Space groups are those of the pure oxides. Each phase was tested for a plateau by relaxing its atoms further, towards 0.001 eV/Å, and then its cell if they moved, and any fall of over 0.5 meV per formula unit was kept. The cations are in one fixed quasi-random arrangement. Coordinations are Hoppe's effective ones, with their weighted bond lengths. PET-MAD tried each compensating vacancy or guest anion on each site in turn, separately in each stress-free phase. The search for the tetragonal phase leans against forms in which Hf and Zr lose their eighth bond, and of two searches for a sevenfold phase, one that keeps it whole is preferred to one that half collapses. Two cells' levels are lined up by the mean electrostatic potential at their O atoms. There is no vibrational, surface or interface energy.", "known_errors": ["The checks against measurements give mean differences, for r²SCAN+rVV10 unless another method is named. Our marks were set beforehand. A value's is in brackets, and changes between compositions or stresses have to be within 50% of their size, with 80% going the right way.", "The polar phase's lattice constants, against measured ones of HfO2 with Ce, Y or Zr and of ZrO2: 0.6% off on 16 values (mark 1%). This met our marks.", "The HSE06 gap, against a film of Hf0.5Zr0.5O2: 6% too high on 1 value (mark 10%). This met our marks.", "The tetragonal phase's energy over the monoclinic's at 0 K, against the heats of that change in hot HfO2 and ZrO2: 28% too high on 2 values (mark 30%); the change is 98% off. This missed our marks.", "Whether the dopants with which one lab found a high remanent polarisation (Y, La, Sr, Ba, Nd, Sm and Er) favour polar over monoclinic HfO2, at 6.25%, more than those with a low one (Al, Ga, In, Mg, Co and Ni): 42 of 42 pairs go the right way. This met our marks. The order within either group wasn't tested.", "Which way HfO2's phases move with more Y, Sr, Ba, Mg or Ce, against experiment: 5 of 6 go the right way. This met our marks. The wrong one is Mg's.", "Other dopants weren't checked, nor the effects of vacancies or strain.", "VASP's r²SCAN+rVV10 differs by 6% on 23 energies (of 36 meV per formula unit on average).", "In undoped crystals, on 33 energies (of 47 meV per formula unit on average), the differences from the RPA are 6% for r²SCAN+rVV10, 33% for r²SCAN, 13% for PBEsol, 35% for LDA and 50% for HSE06.", "A doped cell's stress-free phases are searched twice, the second time harder. So a lower form may remain.", "Another quasi-random arrangement of the dopants changed 84 energies between phases by 24% on average, and 28 meV per formula unit at most."], "energy_over_the_polar_phase_meV_per_formula_unit": {"monoclinic (P2₁/c)": {"r²SCAN+rVV10": -21.7, "r²SCAN": -36.7, "PBEsol": -38.2, "LDA": -25.8, "HSE06": -47.0, "methods_agree_on_the_sign": "yes"}, "antipolar orthorhombic (Pbca)": {"r²SCAN+rVV10": -15.3, "r²SCAN": -12.4, "PBEsol": -12.7, "LDA": -14.0, "HSE06": -10.4, "methods_agree_on_the_sign": "yes"}, "tetragonal (P4₂/nmc)": {"r²SCAN+rVV10": 30.6, "r²SCAN": 32.2, "PBEsol": 26.2, "LDA": 14.7, "HSE06": 29.8, "methods_agree_on_the_sign": "yes"}}, "lowest_of_these": {"r²SCAN+rVV10": "monoclinic", "r²SCAN": "monoclinic", "PBEsol": "monoclinic", "LDA": "monoclinic", "HSE06": "monoclinic"}, "changes": {"from": "Hf0.25Zr0.75O2, stress-free", "the monoclinic (P2₁/c) phase's energy over the polar phase's, in meV per formula unit": {"r²SCAN+rVV10": 14.7, "r²SCAN": 16.2, "PBEsol": 16.3, "LDA": 15.9, "HSE06": 16.9, "methods_agree_on_the_sign": "yes"}, "the antipolar orthorhombic (Pbca) phase's energy over the polar phase's, in meV per formula unit": {"r²SCAN+rVV10": 0.0, "r²SCAN": -0.9, "PBEsol": -0.1, "LDA": 0.5, "HSE06": -1.4, "methods_agree_on_the_sign": "too close to tell"}, "the tetragonal (P4₂/nmc) phase's energy over the polar phase's, in meV per formula unit": {"r²SCAN+rVV10": -9.7, "r²SCAN": -11.1, "PBEsol": -12.0, "LDA": -9.9, "HSE06": -13.0, "methods_agree_on_the_sign": "yes"}, "the polar phase's gap, in eV": {"r²SCAN+rVV10": -0.26, "r²SCAN": -0.24, "PBEsol": -0.24, "LDA": -0.26, "HSE06": -0.31, "methods_agree_on_the_sign": "yes"}, "the polar phase's last filled and first empty levels, in eV": {"HSE06": [0.02, -0.28]}}, "phases": {"polar orthorhombic (Pca2₁)": {"search": "PET-MAD relaxed 91 starts, of which 89 kept this phase, and r²SCAN+rVV10 refined 2.", "r²SCAN+rVV10": {"a_b_c_A": [5.282, 5.052, 5.101], "volume_per_cation_site_A3": 34.03, "by_element": {"Ba": {"coordination": 7.0, "bond_A": 2.6, "bader_charge_e": 1.53}, "Zr": {"coordination": 6.6, "bond_A": 2.143, "bader_charge_e": 2.68}, "Hf": {"coordination": 6.7, "bond_A": 2.132, "bader_charge_e": 2.73}, "O": {"coordination": 3.3, "bond_A": 2.14, "bader_charge_e": -1.35}}, "mean_anion_shifts_from_fluorite_A": {"tetragonal_along_a": 0.355, "polar_along_c": 0.29, "antipolar_along_c": 0.286}, "rms_shift_from_the_pure_phase_A": 0.13}, "r²SCAN": {"a_b_c_A": [5.299, 5.064, 5.117]}, "PBEsol": {"a_b_c_A": [5.27, 5.045, 5.091]}, "LDA": {"a_b_c_A": [5.225, 5.008, 5.049]}, "gap_eV": {"r²SCAN+rVV10": 4.23, "r²SCAN": 4.24, "PBEsol": 3.71, "LDA": 3.71, "HSE06": 5.31}, "lowest_sites_found": [{"what": "anion vacancy", "bonded_sites": ["Ba", "Zr", "Zr"], "nearest_dopant_A": 2.0}]}, "monoclinic (P2₁/c)": {"search": "PET-MAD relaxed 91 starts, of which 91 kept this phase, and r²SCAN+rVV10 refined 2.", "r²SCAN+rVV10": {"a_b_c_A": [5.286, 5.116, 5.249], "angles_deg": [90.0, 90.0, 98.9], "volume_per_cation_site_A3": 35.06, "by_element": {"Ba": {"coordination": 5.8, "bond_A": 2.552, "bader_charge_e": 1.54}, "Zr": {"coordination": 6.6, "bond_A": 2.139, "bader_charge_e": 2.67}, "Hf": {"coordination": 6.7, "bond_A": 2.13, "bader_charge_e": 2.72}, "O": {"coordination": 3.4, "bond_A": 2.138, "bader_charge_e": -1.35}}}, "r²SCAN": {"a_b_c_A": [5.324, 5.143, 5.247], "angles_deg": [90.0, 90.0, 99.1]}, "PBEsol": {"a_b_c_A": [5.294, 5.12, 5.231], "angles_deg": [90.0, 90.0, 99.3]}, "LDA": {"a_b_c_A": [5.237, 5.075, 5.199], "angles_deg": [90.0, 90.0, 99.2]}, "gap_eV": {"r²SCAN+rVV10": 4.23, "r²SCAN": 4.21, "PBEsol": 3.66, "LDA": 3.67, "HSE06": 5.3}, "last_filled_and_first_empty_levels'_shifts_from_the_polar_phase_eV": {"HSE06": [0.01, 0.0]}, "lowest_sites_found": [{"what": "anion vacancy", "bonded_sites": ["Ba", "Zr", "Zr"], "nearest_dopant_A": 2.1}]}, "antipolar orthorhombic (Pbca)": {"search": "PET-MAD relaxed 91 starts, of which 91 kept this phase, and r²SCAN+rVV10 refined 4.", "r²SCAN+rVV10": {"a_b_c_A": [5.273, 5.025, 5.107], "volume_per_cation_site_A3": 33.83, "by_element": {"Ba": {"coordination": 7.2, "bond_A": 2.616, "bader_charge_e": 1.53}, "Zr": {"coordination": 6.6, "bond_A": 2.144, "bader_charge_e": 2.68}, "Hf": {"coordination": 6.8, "bond_A": 2.136, "bader_charge_e": 2.73}, "O": {"coordination": 3.3, "bond_A": 2.141, "bader_charge_e": -1.35}}}, "r²SCAN": {"a_b_c_A": [5.284, 5.041, 5.123]}, "PBEsol": {"a_b_c_A": [5.262, 5.018, 5.097]}, "LDA": {"a_b_c_A": [5.223, 4.979, 5.053]}, "gap_eV": {"r²SCAN+rVV10": 4.31, "r²SCAN": 4.31, "PBEsol": 3.78, "LDA": 3.78, "HSE06": 5.42}, "last_filled_and_first_empty_levels'_shifts_from_the_polar_phase_eV": {"HSE06": [-0.1, 0.01]}, "lowest_sites_found": [{"what": "anion vacancy", "bonded_sites": ["Ba", "Zr", "Zr"], "nearest_dopant_A": 2.0}]}, "tetragonal (P4₂/nmc)": {"search": "PET-MAD relaxed 131 starts, of which 116 kept this phase, and r²SCAN+rVV10 refined 18.", "r²SCAN+rVV10": {"a_b_c_A": [5.104, 5.192, 5.111], "volume_per_cation_site_A3": 33.86, "by_element": {"Ba": {"coordination": 8.2, "bond_A": 2.617, "bader_charge_e": 1.54}, "Zr": {"coordination": 6.7, "bond_A": 2.154, "bader_charge_e": 2.7}, "Hf": {"coordination": 6.4, "bond_A": 2.125, "bader_charge_e": 2.72}, "O": {"coordination": 3.3, "bond_A": 2.151, "bader_charge_e": -1.35}}, "rms_shift_from_the_pure_phase_A": 0.28, "share_of_Hf_and_Zr_with_eight_bonds_of_those_that_vacancies_allow": 0.7}, "r²SCAN": {"a_b_c_A": [5.115, 5.221, 5.121]}, "PBEsol": {"a_b_c_A": [5.096, 5.172, 5.102]}, "LDA": {"a_b_c_A": [5.06, 5.106, 5.061]}, "gap_eV": {"r²SCAN+rVV10": 4.44, "r²SCAN": 4.45, "PBEsol": 3.92, "LDA": 3.89, "HSE06": 5.59}, "last_filled_and_first_empty_levels'_shifts_from_the_polar_phase_eV": {"HSE06": [-0.04, 0.24]}, "lowest_sites_found": [{"what": "anion vacancy", "bonded_sites": ["Ba", "Hf", "Hf", "Hf"], "nearest_dopant_A": 2.1}]}, "non-polar orthorhombic (Pbcn)": {"search": "PET-MAD relaxed 163 starts, of which 103 kept this phase, and r²SCAN+rVV10 refined 5.", "not_found": "In r²SCAN+rVV10 it relaxed to a structure nearer to the polar phase. It ended 0.13 Å rms from the pure polar phase, with 0 atoms over 0.7 Å from its sites, and 8% of the way to the antipolar phase. That end lies at -0.6 meV per formula unit from the polar phase."}}, "r²SCAN+rVV10_structure_of_the_polar_phase": {"cell_A": [[10.564, 0.0, 0.0], [0.0, 10.105, 0.0], [0.0, 0.0, 10.201]], "fractional_positions": {"Ba": "0.9922 0.9683 0.9887", "Zr": "0.0193 0.0104 0.4986; 0.9875 0.2399 0.2444; 0.0159 0.5170 0.0019; 0.0183 0.5037 0.4980; 0.9852 0.7392 0.2608; 0.9903 0.7344 0.7297; 0.2337 0.0117 0.2520; 0.2375 0.0125 0.7494; 0.2605 0.2398 0.9981; 0.2666 0.2418 0.4992; 0.2358 0.5110 0.2488; 0.2369 0.5082 0.7524; 0.2730 0.7438 0.0004; 0.5162 0.0136 0.9999; 0.5182 0.0126 0.4992; 0.5168 0.5081 0.5024; 0.4836 0.7434 0.2532; 0.4880 0.7436 0.7504; 0.7357 0.0158 0.2466; 0.7697 0.2423 0.4988; 0.7348 0.5061 0.2542; 0.7368 0.5085 0.7544; 0.7462 0.7381 0.0130; 0.7637 0.7449 0.5041", "Hf": "0.9859 0.2436 0.7509; 0.2720 0.7443 0.5029; 0.4824 0.2431 0.2488; 0.4847 0.2430 0.7507; 0.5121 0.5054 0.0019; 0.7358 0.0153 0.7456; 0.7648 0.2464 0.0008", "O": "0.1362 0.1473 0.1291; 0.1190 0.1481 0.3761; 0.1333 0.1462 0.6222; 0.1252 0.1605 0.8671; 0.0668 0.4158 0.1794; 0.1859 0.4104 0.4294; 0.0695 0.4126 0.6796; 0.1853 0.4199 0.9349; 0.1334 0.6539 0.1257; 0.1195 0.6441 0.3783; 0.1382 0.6451 0.6229; 0.1123 0.6556 0.8744; 0.0697 0.9100 0.2236; 0.1922 0.9166 0.4496; 0.0646 0.9146 0.6957; 0.2098 0.9088 0.9251; 0.3852 0.1076 0.1233; 0.3693 0.1082 0.3747; 0.3871 0.1098 0.6248; 0.3704 0.1084 0.8737; 0.3179 0.3424 0.1818; 0.4360 0.3418 0.4294; 0.3198 0.3435 0.6798; 0.4326 0.3422 0.9276; 0.3852 0.6056 0.1270; 0.3669 0.6086 0.3765; 0.3868 0.6079 0.6260; 0.3677 0.6079 0.8758; 0.3213 0.8432 0.1818; 0.4371 0.8427 0.4313; 0.3222 0.8413 0.6807; 0.4512 0.8380 0.9337; 0.6299 0.1496 0.1230; 0.6180 0.1465 0.3721; 0.6349 0.1489 0.6237; 0.6141 0.1445 0.8738; 0.5665 0.4087 0.1795; 0.6843 0.4100 0.4310; 0.5707 0.4118 0.6841; 0.6834 0.4154 0.9333; 0.6281 0.6406 0.1326; 0.6156 0.6460 0.3807; 0.6378 0.6451 0.6316; 0.6132 0.6418 0.8807; 0.5756 0.9063 0.1743; 0.6871 0.9125 0.4289; 0.5715 0.9124 0.6797; 0.7094 0.9154 0.9294; 0.8717 0.1193 0.1283; 0.8709 0.1043 0.3749; 0.8861 0.1076 0.6234; 0.8540 0.1310 0.8628; 0.8198 0.3487 0.1762; 0.9348 0.3412 0.4247; 0.8196 0.3462 0.6736; 0.9290 0.3591 0.9212; 0.8792 0.6103 0.1255; 0.8647 0.6077 0.3777; 0.8843 0.6015 0.6244; 0.8685 0.6469 0.8785; 0.8261 0.8477 0.1730; 0.9381 0.8329 0.4480; 0.8216 0.8446 0.6854"}}, "run_times": ["one phase's search with PET-MAD, and its r²SCAN+rVV10 relaxations in our DFT code, 10 runs (95 atoms): 245 to 2,046 s each on 8 vCPUs (AMD EPYC, AMD EPYC 9755, Intel Xeon).", "tighter r²SCAN+rVV10 relaxations of the phases in our DFT code, 4 runs (95 atoms): 55 to 78 s each on 8 vCPUs (AMD EPYC 9755).", "r²SCAN+rVV10 single points in our DFT code, with a search for lower electronic states and Bader charges (95 atoms): 1,760 s on 8 vCPUs (AMD EPYC 9755).", "the phases, bands and saddle relaxed again in r²SCAN, in our DFT code, with steps from PET-MAD (95 atoms): 1,061 s on 8 vCPUs (AMD EPYC 9755).", "tighter r²SCAN relaxations of the phases in our DFT code (95 atoms): 237 s on 8 vCPUs (AMD EPYC 9755).", "r²SCAN single points in our DFT code, with a search for lower electronic states (95 atoms): 577 s on 8 vCPUs (AMD EPYC 9755).", "the phases, bands and saddle relaxed again in PBEsol, in our DFT code, with steps from PET-MAD (95 atoms): 779 s on 8 vCPUs (AMD EPYC 9755).", "tighter PBEsol relaxations of the phases in our DFT code (95 atoms): 210 s on 8 vCPUs (AMD EPYC 9755).", "PBEsol single points in our DFT code, with a search for lower electronic states (95 atoms): 130 s on 8 vCPUs (AMD EPYC 9755).", "the phases, bands and saddle relaxed again in LDA, in our DFT code, with steps from PET-MAD (95 atoms): 966 s on 8 vCPUs (AMD EPYC 9755).", "tighter LDA relaxations of the phases in our DFT code (95 atoms): 138 s on 8 vCPUs (AMD EPYC 9755).", "LDA single points in our DFT code, with a search for lower electronic states (95 atoms): 127 s on 8 vCPUs (AMD EPYC 9755).", "HSE06 single points in our DFT code, with a search for lower electronic states, 2 runs (95 atoms): 13 to 63 s each on one H100."]}